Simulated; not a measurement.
{"formula": "Zn2MnAl3S8", "space_group": "R-3m", "property": "Bader charges", "method": {"name": "r²SCAN, with Bader's analysis of the density", "program": "our DFT code", "known_error": "In our tests on over 100 crystals, our DFT code's and VASP's mean charges of an element differed by 0.01 e in the median, and by about 0.3 e at most, in perchlorates, where our DFT code's match a calculation with all the electrons."}, "notes": ["Sites are numbered by element in the order of the structure's list, and are given only where an element's atoms differ by 0.05 e or more.", "A Bader charge is not an oxidation state: in a salt it's usually smaller, and in an alloy it also counts how the atoms share the space.", "Our own script averages the atoms' charges, and gives any maximum of the density on a bond between two like atoms of a non-metal or metalloid to those atoms.", "Electrons between the atoms, as in an electride, count as an atom's unless the density has a maximum there.", "The remaining notes are on the crystal's structure and ground state.", "Without a U, r²SCAN can turn an insulating sulfide or selenide with moments into a metal, as r²SCAN did GaV₄S₈ in our tests, though most such metals had no gap in HSE06 either.", "r²SCAN can give a metal moments that are too large, or that the real one lacks, and can choose the wrong order."], "caution": "The crystal's structure or ground state is in some doubt; see the notes after the results.", "values": {"mean_charges_e": {"Zn": 0.98, "Mn": 1.36, "Al": 2.38, "S": -1.31}, "charges_of_unlike_sites_e": {"S1": -1.43, "S2": -1.27}, "mean_basin_volumes_Å3": {"Zn": 13.3, "Mn": 10.0, "Al": 4.6, "S": 25.3}}, "structure": {"cell": {"a": 7.101, "c": 17.364}, "sites": [["Zn", "6c", 0, 0, 0.3755], ["Mn", "3a", 0, 0, 0], ["Al", "9d", 0.5, 0, 0.5], ["S", "6c", 0, 0, 0.241], ["S", "18h", 0.1554, 0.8446, 0.0879]], "relaxed_in": "r²SCAN", "starting_structure": "a calculated one, made by putting other elements into a structure from the Materials Project or the Crystallography Open Database and relaxing it with the learned potential PET-OMat"}, "ground_state": {"method": "r²SCAN", "program": "our DFT code", "energy_above_hull_meV_per_atom": 13, "magnetic_order": "ferromagnetic"}, "notes_on_the_results": {"notes": ["The remaining notes are on the crystal's structure and ground state.", "The Mn ions lie on a symmetry axis and, by a rough count from the net moment, may have their d level partly filled. Uniform strains that split it led to no clearly lower state, but no run started from a Jahn–Teller distortion that alternates from ion to ion. So r²SCAN could have missed a gap that needs such a distortion, or an order of the orbitals or charges.", "The ground state's Fermi level lies about 0.4 eV below a gap of about 0.4 eV, with 1 hole between them for every 14 atoms."]}, "run_times": {"this_property": ["Our DFT code, r²SCAN single point with Bader charges (14 atoms, 8×8×8 k-mesh, spin-polarised): 27 s on 16 vCPUs (AMD EPYC)."]}}